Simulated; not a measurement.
{"formula": "Y6ZnIn2", "space_group": "P-62m", "property": "relaxed structure and formation energy", "method": {"name": "r²SCAN", "program": "dft", "known_error": "On alloys and other crystals with few anions or none in our tests, it missed measured formation enthalpies by 0.05 eV per atom and volumes by 1.5% on average. Its competing phases and elements may have used any of our builds. Put on one zero, their energies agreed within 0.13 meV per atom in nine of ten, but about one magnetic run in fifty ended in another state."}, "notes": ["A learned potential took the relaxation's first steps, and DFT finished it. No distortion of lower symmetry was looked for, except any that an order of spins or orbitals brings, so the crystal may be unstable against one.", "The hull is built from a list of measured and predicted phases of these elements, in the same method. Most of those were relaxed by a learned potential and then loosely by DFT, which in a few left the potential's cell as it was.", "In our tests the cohesive energies of 22 transition metals missed by 0.4 eV per atom on average, and a compound carries its elements' errors in proportion.", "The states at the Fermi level are averaged over about 0.1 eV.", "A label such as Y1 counts that element's sites, in the structure's order.", "The formation energy is relative to hcp Y (ferromagnetic in r²SCAN, unlike the real metal; the moments lower that metal by about 40 meV per Y atom), hcp Zn and tetragonal In.", "Our list of phases has no other structure of this formula, so none was compared.", "r²SCAN can give a metal moments that are too large, or that the real one lacks, and can choose the wrong order."], "values": {"formation_energy_eV_per_atom": -0.426, "energy_above_hull_meV_per_atom": 0, "cohesive_energy_eV_per_atom": 3.87, "band_gap_eV": 0.0, "states_at_fermi_level_per_eV_per_atom": 0.58, "unenhanced_sommerfeld_coefficient_mJ_per_K2_per_mol_of_atoms": 1.37, "density_g_per_cm3": 5.35, "volume_Å3_per_atom": 28.55, "magnetic_order": "ferromagnetic", "kind_of_order_is_decided_in_this_method": true, "net_moment_μB_per_formula_unit": 4.23, "dimensions_of_bonding": 3, "is_polar": false, "nearest_neighbours_Å": {"Y–Zn": 2.94, "Y–In": 3.3}, "neighbours": {"Y1": "4 In at 3.30 Å, 1 Zn at 3.49 Å and 8 Y (2 at 3.60, 4 at 3.63 and 2 at 3.94 Å)", "Y2": "2 Zn at 2.94 Å (84° apart), 2 In at 3.31 Å and 6 Y (2 at 3.60 and 4 at 3.63 Å)", "Zn": "9 Y (6 at 2.94 and 3 at 3.49 Å)", "In": "9 Y (6 at 3.30 and 3 at 3.31 Å)"}, "shortest_distances_of_other_pairs_Å": {"Zn–Zn": 3.94, "In–In": 3.94}, "lowest_mixture_of_other_formulas": [{"formula": "Y8ZnIn3", "space_group": "P6_3mc", "share_of_atoms": 0.889, "formation_energy_eV_per_atom": -0.441, "structure_is_by_analogy": true}, {"formula": "Y2Zn", "space_group": "Pnma", "share_of_atoms": 0.111, "formation_energy_eV_per_atom": -0.273, "structure_is_from": "OQMD"}], "energy_above_that_mixture_meV_per_atom": -4}, "structure": {"cell": {"a": 8.682, "c": 3.936}, "sites": [["Y", "3f", 0.4017, 0, 0], ["Y", "3g", 0.7483, 0, 0.5], ["Zn", "1a", 0, 0, 0], ["In", "2d", "1/3", "2/3", 0.5]], "relaxed_in": "r²SCAN", "before_relaxation": {"source": "a calculated one from the Alexandria database", "space_group": "P-62m", "cell": {"a": 8.761, "c": 3.852}, "sites": [["Y", "3f", 0.3945, 0, 0], ["Y", "3g", 0.7397, 0, 0.5], ["Zn", "1a", 0, 0, 0], ["In", "2d", "1/3", "2/3", 0.5]]}}, "run_times": {"relaxation_and_ground_state": ["The learned potential PET-MAD, first guess at the structure, which DFT may not use (9 atoms): 9 s on 4 vCPUs (AMD EPYC).", "r²SCAN single point, 6 runs (9 atoms): from 11 s (250 k-points, light settings) to 97 s (468 k-points, spin-polarised) on 4 vCPUs (AMD EPYC), summing to 3.9 min.", "r²SCAN single point, 5 runs (spin-polarised): from 15 s (9 atoms, 250 k-points, light settings) to 77 s (18 atoms, 168 k-points) on 16 vCPUs (AMD EPYC), summing to 2.6 min.", "r²SCAN relaxation, 2 runs (spin-polarised): 21 s (9 atoms, 250 k-points, 5 steps) and 69 s (18 atoms, 168 k-points, 4 steps) on 16 vCPUs (AMD EPYC).", "r²SCAN single point with band energies (9 atoms, 468 k-points, bands at 108 k-points, spin-polarised): 29 s on 16 vCPUs (AMD EPYC).", "Together these used 89 vCPU-minutes."]}}